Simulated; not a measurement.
{"formula": "K5H4Cl", "space_group": "R-3m", "property": "electric field gradients and quadrupole couplings", "method": {"name": "r²SCAN", "program": "dft", "known_error": "In our tests on 74 crystals, 83 quadrupole couplings of various elements lay typically 10% from the measured ones, and within 25% four times in five, though small ones can be far off."}, "notes": ["The gradients are for atoms at rest. Vzz is the tensor's principal value of largest size. A coupling is the size of eQVzz/h, for the isotope's tabulated quadrupole moment Q (Stone, IAEA, INDC(NDS)-0833, 2021). A site's number counts its element's sites in the structure's order.", "Our tests had no ²H.", "The remaining notes are on the crystal's structure and ground state.", "The gap in r²SCAN is typically 20 to 30% too narrow, by our tests."], "values": {"sites": {"K1": {"Vzz_1e21_V_per_m2": 0.43, "asymmetry": 0.0, "isotope": "39K", "quadrupole_coupling_size_MHz": 0.621, "highest_NQR_line_MHz": 0.311}, "K2": {"Vzz_1e21_V_per_m2": -0.52, "asymmetry": 0.0, "isotope": "39K", "quadrupole_coupling_size_MHz": 0.765, "highest_NQR_line_MHz": 0.383}, "K3": {"Vzz_1e21_V_per_m2": 0.42, "asymmetry": 0.0, "isotope": "39K", "quadrupole_coupling_size_MHz": 0.616, "highest_NQR_line_MHz": 0.308}, "H1": {"Vzz_1e21_V_per_m2": -0.007, "asymmetry": 0.0, "isotope": "2H", "quadrupole_coupling_size_MHz": 0.0005, "highest_NQR_line_MHz": 0.0004}, "H2": {"Vzz_1e21_V_per_m2": -0.008, "asymmetry": 0.0, "isotope": "2H", "quadrupole_coupling_size_MHz": 0.0006, "highest_NQR_line_MHz": 0.0004}, "Cl": {"Vzz_1e21_V_per_m2": 1.66, "asymmetry": 0.0, "Vzz_axis": "along c", "isotope": "35Cl", "quadrupole_coupling_size_MHz": 3.29, "highest_NQR_line_MHz": 1.64}}}, "structure": {"cell": {"a": 4.107, "c": 50.393}, "sites": [["K", "3a", 0, 0, 0], ["K", "6c", 0, 0, 0.2055], ["K", "6c", 0, 0, 0.3972], ["H", "6c", 0, 0, 0.0958], ["H", "6c", 0, 0, 0.3014], ["Cl", "3b", 0, 0, 0.5]], "relaxed_in": "r²SCAN", "starting_structure": "a calculated one from the Alexandria database"}, "ground_state": {"method": "r²SCAN", "program": "dft", "energy_above_hull_meV_per_atom": 10, "magnetic_order": "none"}, "notes_on_the_results": {"notes": ["By Löwdin's projections, Cl's p orbital along the axis of Vzz holds 1.93 electrons, and the two across it 1.94 each on average. These counts move charge from anions to cations, so they compare only between sites with like neighbours, and to about 0.03 electron. In our tests an imbalance of under 0.2 electron followed the gradient poorly."]}, "run_times": {"this_property": ["r²SCAN single point with electric field gradients (10 atoms, 196 k-points): 6 s on 4 vCPUs (Intel Xeon).", "r²SCAN single point (10 atoms, 196 k-points): 6 s on 4 vCPUs (Intel Xeon).", "Together these used 48 vCPU-seconds."]}}